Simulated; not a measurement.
{"formula": "La2Ni4GaAl", "space_group": "P-3m1", "property": "electric field gradients and quadrupole couplings", "method": {"name": "r²SCAN", "program": "our DFT code", "known_error": "In our tests on 74 crystals, 83 quadrupole couplings of various elements lay typically 10% from the measured ones, and within 25% four times in five, though small ones can be far off."}, "notes": ["The gradients are for atoms at rest. Vzz is the tensor's principal value of largest size. A coupling is the size of eQVzz/h, for the isotope's tabulated quadrupole moment Q (Stone, IAEA, INDC(NDS)-0833, 2021). A site's number counts its element's sites in the structure's order."], "caution": "Some of these results are doubtful; see the notes after them.", "values": {"sites": {"La": {"Vzz_1e21_V_per_m2": -9.73, "asymmetry": 0.0, "isotope": "139La", "quadrupole_coupling_size_MHz": 48.5, "highest_NQR_line_MHz": 10.4}, "Ni1": {"Vzz_1e21_V_per_m2": 5.65, "asymmetry": 0.0, "isotope": "61Ni", "quadrupole_coupling_size_MHz": 22.1, "highest_NQR_line_MHz": 11.1}, "Ni2": {"Vzz_1e21_V_per_m2": 5.87, "asymmetry": 0.0, "isotope": "61Ni", "quadrupole_coupling_size_MHz": 23.0, "highest_NQR_line_MHz": 11.5}, "Ga": {"Vzz_1e21_V_per_m2": 11.6, "asymmetry": 0.0, "isotope": "69Ga", "quadrupole_coupling_size_MHz": 47.8, "highest_NQR_line_MHz": 23.9}, "Al": {"Vzz_1e21_V_per_m2": 3.76, "asymmetry": 0.0, "Vzz_axis": "along c", "isotope": "27Al", "quadrupole_coupling_size_MHz": 13.3, "highest_NQR_line_MHz": 4.0}}}, "structure": {"cell": {"a": 4.19, "c": 9.654}, "sites": [["La", "2d", "1/3", "2/3", 0.2508], ["Ni", "2d", "1/3", "2/3", 0.5441], ["Ni", "2d", "1/3", "2/3", 0.9608], ["Ga", "1a", 0, 0, 0], ["Al", "1b", 0, 0, 0.5]], "relaxed_in": "r²SCAN", "starting_structure": "a calculated one from the Open Quantum Materials Database"}, "ground_state": {"method": "r²SCAN", "program": "our DFT code", "energy_above_hull_meV_per_atom": 15, "magnetic_order": "none"}, "notes_on_the_results": {"notes": ["By Löwdin's projections, Al's p orbital along the axis of Vzz holds 0.75 electrons, and the two across it 0.90 each on average. These counts move charge from anions to cations, so they compare only between sites with like neighbours, and to about 0.03 electron. In our tests an imbalance of under 0.2 electron followed the gradient poorly.", "The gradient at Ni1 and Ni2 is less sure than the known error says. In our repeats of gradients over 0.3 × 10²¹ V/m² that passed our other checks, our DFT code's and VASP's sizes differed by over a quarter at 17 of 48 sites of Ni and 12 of 44 of Ir, against 4% of all others.", "At La, Ni1, Ni2 and Ga, a coarser mesh of k-points may change the gradient by up to a quarter, or by 0.04 × 10²¹ V/m² where it is small."]}, "run_times": {"this_property": ["Our DFT code, r²SCAN single point with electric field gradients, 2 runs (8 atoms): 13 s (1,575 k-points) and 23 s (3,087 k-points) on 16 vCPUs (AMD EPYC).", "Our DFT code, r²SCAN single point (8 atoms, 576 k-points): 24 s on 4 vCPUs (AMD EPYC).", "Together these used 11 vCPU-minutes."]}}